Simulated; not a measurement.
{"formula": "FeAsSe", "space_group": "P2_1/c", "property": "electronic permittivity and Born charges", "method": {"name": "HSE06 perturbation theory, with the ions held, on the structure from r²SCAN", "program": "our DFT code", "known_error": "In our tests of HSE06 on 19 crystals without moments, the electronic permittivity was typically 2% from the measured one, and at worst 35% too low."}, "notes": ["The indices and the reflectance, at normal incidence, hold well below the gap and above the vibrations, and the polarisability is by Clausius and Mossotti's relation. A single permittivity is a mean over directions, and the single index and the reflectance follow from the mean electronic permittivity. The principal indices are listed lowest first, and the birefringence is their spread.", "Tensors have x along a and y in the plane of a and b, and a Born tensor is that of the atom at its site's listed position, with a row for each direction of the field.", "The structure's stability wasn't tested in HSE06."], "caution": "Some of these results are doubtful; see the notes after them.", "values": {"electronic_permittivity": 19.3, "refractive_index": 4.39, "principal_refractive_indices": [4.093, 4.392, 4.669], "birefringence": 0.575, "reflectance_below_the_gap": 0.396, "electronic_polarisability_Å3_per_formula_unit": 9.65, "electronic_permittivity_tensor": [[19.6, 0, 0.9], [0, 16.8, 0], [0.9, 0, 21.5]], "born_charges_e": [{"site": "Fe", "mean": -5.09, "tensor": [[-5.23, -0.17, -0.76], [-0.05, -3.75, 0.38], [-0.63, 0.15, -6.31]]}, {"site": "As", "mean": 2.92, "tensor": [[3.0, 0.44, 0.51], [0.3, 2.26, -0.32], [-0.25, 0.01, 3.5]]}, {"site": "Se", "mean": 2.17, "tensor": [[2.23, 0.32, 0.25], [0.17, 1.49, -0.39], [0.87, -0.21, 2.8]]}]}, "structure": {"cell": {"a": 5.897, "b": 5.838, "c": 5.937, "beta": 112.9}, "sites": [["Fe", "4e", 0.2242, 0.0002, 0.2091], ["As", "4e", 0.3571, 0.6362, 0.123], ["Se", "4e", 0.1558, 0.1313, 0.8218]], "relaxed_in": "r²SCAN", "starting_structure": "a calculated one from the Materials Project"}, "ground_state": {"method": "r²SCAN", "program": "our DFT code", "energy_above_hull_meV_per_atom": 82, "magnetic_order": "none"}, "repeats": [{"of": "the electrons' response", "report": ["Electronic permittivity: no result. By our estimate, VASP's finite fields in HSE06 would take longer for this cell and gap than we allow."]}], "notes_on_the_results": {"notes": ["Where the gap without exact exchange is narrow or closed, as it is here, HSE06's electronic permittivity can be far off.", "The remaining notes are on the crystal's structure and ground state.", "At its size, the gap in r²SCAN is typically 20 to 40% too narrow, by our tests, and can be under half the real one."]}, "run_times": {"this_property": ["Our DFT code, HSE06 single point (12 atoms, 48 k-points): 21 s on 16 vCPUs (AMD EPYC).", "Our DFT code, HSE06 DFPT permittivity and Born charges with their ground state (12 atoms, 48 k-points, further k-points of its own for the field's response): 3.5 min on 16 vCPUs (AMD EPYC).", "Together these used 62 vCPU-minutes."]}}